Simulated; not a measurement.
{"formula": "KNaAmF6", "space_group": "P-1", "property": "band gap", "method": {"name": "HSE06, without phonons or spin–orbit coupling", "program": "our DFT code", "known_error": "We have no test on such magnets, and in our tests on four magnetic dioxides of actinides HSE06 missed the measured gap by 0.3 eV on average."}, "notes": ["The least direct gap is taken within one spin.", "With americium this gap may depend on the code: in our one test, of its diiodide, VASP's was 0.4 eV narrower than our DFT code's.", "Spin–orbit coupling, which is left out, splits a partly filled f shell, and may change this gap markedly.", "Coordinates of k are in the reciprocal axes of the conventional cell.", "The remaining notes are on the crystal's structure and ground state.", "Nearly all the compounds of Am from which the hull is built are copies of like elements' compounds, so a missing competing phase is likelier than usual.", "A partly filled 5f shell has several states in r²SCAN, and a calculation can end in one that is up to 0.1 eV per atom above the lowest, with another gap and another ranking of the magnetic orders. An order of the 5f electrons can distort a crystal far more here than it really does: in our tests it strained a cubic one by 3.5%. In our tests against measurement, r²SCAN bound trivalent americium too weakly, by about 0.8 eV for each Am atom, and tetravalent by 0.4. So it can make americium divalent where it really isn't.", "r²SCAN puts the filled 5f levels of americium too high and the empty ones too low, so the real gap may be much wider than r²SCAN's, as it was by 1.5 to 2 eV in our tests of three dioxides.", "r²SCAN can choose the wrong magnetic order, or give one to a crystal that really has none."], "caution": "The crystal's structure or ground state is in some doubt; see the notes after the results.", "structure": {"cell": {"a": 6.134, "b": 6.2, "c": 7.707, "alpha": 89.42, "beta": 89.68, "gamma": 60.43}, "sites": [["K", "2i", 0.1705, 0.1595, 0.3892], ["Na", "2i", 0.4935, 0.5073, 0.7817], ["Am", "2i", 0.1617, 0.1773, 0.8788], ["F", "2i", 0.0857, 0.8236, 0.8982], ["F", "2i", 0.1225, 0.7636, 0.3173], ["F", "2i", 0.1822, 0.4301, 0.0978], ["F", "2i", 0.236, 0.3783, 0.673], ["F", "2i", 0.3911, 0.8854, 0.6889], ["F", "2i", 0.4372, 0.8697, 0.087]], "relaxed_in": "r²SCAN", "starting_structure": "a guess, made by putting other elements into another crystal's structure, with its cell estimated from like compounds, by learned potentials and a fit to DFT's volumes"}, "values": {"band_gap_eV": 3.21, "gap_type": "indirect, but nearly direct", "valence_top_at": "zone-boundary point k = (0.5, 0.5, 0.5)", "conduction_bottom_at": "zone-boundary point k = (0.5, 0.5, 0)", "least_direct_gap_eV": 3.23, "least_direct_gap_at": "zone-boundary point k = (0.5, 0.5, 0.5)", "band_gap_with_spin_orbit_eV": null}, "ground_state": {"method": "r²SCAN", "program": "our DFT code", "energy_above_hull_meV_per_atom": 10, "band_gap_eV": 0.78, "band_gap_with_spin_orbit_eV": 0.72, "magnetic_order": "ferromagnetic", "kind_of_order_is_decided_in_this_method": false}, "notes_on_the_results": {"notes": ["Both edges belong to the majority spin.", "HSE06 with spin–orbit coupling isn't set up here for magnets. The change that the coupling makes in r²SCAN would leave a gap of 3.15 eV, but what it does to this partly filled shell there needn't hold in HSE06.", "The remaining notes are on the crystal's structure and ground state.", "The crystal's relaxation began in space group P-3 with 18 atoms in the primitive cell, and didn't keep that symmetry.", "The ground state's moments on americium are the spins alone, without the orbital moments that spin–orbit coupling brings. The real moments on americium, and their order, may be quite different, or they may vanish.", "The magnetic order is undecided, since the lowest states are too close to rank with confidence."]}, "run_times": {"this_property": ["Our DFT code, HSE06 single point with band energies, 2 runs (18 atoms, 48 k-points, bands at 5 k-points, spin-polarised): 4.9 to 13 min each on 16 vCPUs.", "Our DFT code, PBEsol+U single point, 2 runs (18 atoms, 12 k-points, spin-polarised): 18 to 25 s each on 4 vCPUs (Intel Xeon).", "Our DFT code, PBEsol+U search for the lowest filling of the orbitals (18 atoms, 12 k-points, spin-polarised, light settings): 61 s on 4 vCPUs (Intel Xeon).", "Together these used 4.9 vCPU-hours."]}}